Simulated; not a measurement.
{"formula": "SrGa2S4", "space_group": "Fddd", "property": "electronic permittivity and Born charges", "method": {"name": "HSE06 perturbation theory, with the ions held, on the structure from r²SCAN", "program": "dft", "known_error": "In our tests of HSE06 on 19 crystals without moments, the electronic permittivity was typically 2% from the measured one, and at worst 35% too low."}, "notes": ["Those differ slightly, which adds to the error of any difference between the runs, and can by itself fail a check.", "The indices and the reflectance, at normal incidence, hold well below the gap and above the vibrations, and the polarisability is by Clausius and Mossotti's relation. A single permittivity is a mean over directions, and the single index and the reflectance follow from the mean electronic permittivity. The principal indices are listed lowest first, and the birefringence is their spread.", "Tensors have x along a and y in the plane of a and b, and a Born tensor is that of the atom at its site's listed position, with a row for each direction of the field. An element's sites are numbered in the structure's order.", "The structure's stability wasn't tested in HSE06.", "The remaining notes are on the crystal's structure and ground state.", "The gap in r²SCAN is typically 20 to 30% too narrow, by our tests."], "caution": "Some of these results are doubtful; see the notes after them.", "values": {"electronic_permittivity": 4.69, "refractive_index": 2.16, "principal_refractive_indices": [2.053, 2.176, 2.259], "birefringence": 0.206, "reflectance_below_the_gap": 0.135, "electronic_polarisability_Å3_per_formula_unit": 21.8, "electronic_permittivity_tensor": [[5.1, 0, 0], [0, 4.74, 0], [0, 0, 4.22]], "born_charges_e": [{"site": "Sr1", "mean": 2.55, "tensor": [[2.33, 0, 0], [0, 2.51, 0], [0, 0, 2.83]]}, {"site": "Sr2", "mean": 2.57, "tensor": [[1.97, 0, 0], [0, 2.84, 0], [0, 0, 2.9]]}, {"site": "Sr3", "mean": 2.56, "tensor": [[2.15, 0.05, 0], [-0.24, 2.68, 0], [0, 0, 2.86]]}, {"site": "Ga1", "mean": 2.53, "tensor": [[3.06, 0.61, 0.03], [-0.09, 2.81, 0.05], [-0.01, 0.02, 1.73]]}, {"site": "Ga2", "mean": 2.6, "tensor": [[3.14, -0.13, -0.02], [0.46, 2.69, -0.03], [0, -0.01, 1.97]]}, {"site": "S1", "mean": -1.88, "tensor": [[-1.63, 0.3, 0.07], [0.15, -2.13, -0.04], [0.05, -0.01, -1.89]]}, {"site": "S2", "mean": -1.89, "tensor": [[-2.14, 0.24, 0.06], [0.1, -1.61, 0.04], [0.05, 0, -1.92]]}, {"site": "S3", "mean": -1.95, "tensor": [[-1.88, 0.22, 0], [0.17, -2.64, -0.03], [-0.01, -0.01, -1.34]]}, {"site": "S4", "mean": -1.98, "tensor": [[-2.7, 0.21, 0], [0.25, -1.81, 0.01], [0, 0, -1.43]]}]}, "structure": {"origin_choice": 2, "cell": {"a": 12.257, "b": 20.592, "c": 21.041}, "sites": [["Sr", "8a", 0.125, 0.125, 0.125], ["Sr", "8b", 0.125, 0.125, 0.625], ["Sr", "16g", 0.125, 0.125, 0.3733], ["Ga", "32h", 0.0858, 0.3037, 0.2498], ["Ga", "32h", 0.1235, 0.2627, 0.7505], ["S", "32h", 0.0011, 0, 0.9182], ["S", "32h", 0.0012, 0.2503, 0.6685], ["S", "32h", 0.0062, 0.3451, 0.499], ["S", "32h", 0.0149, 0.0773, 0.751]], "relaxed_in": "r²SCAN", "starting_structure": "a calculated one from the Materials Project"}, "ground_state": {"method": "r²SCAN", "program": "dft", "energy_above_hull_meV_per_atom": 0, "magnetic_order": "none"}, "notes_on_the_results": {"notes": ["The field's k-mesh was a little too coarse. So HSE06's response is corrected by two thirds of the change that r²SCAN shows from that mesh to a converged one, since HSE06's electronic permittivity changed by about that share in our tests. Uncorrected, the mean electronic permittivity is 4.61."]}, "run_times": {"this_property": ["HSE06 single point (56 atoms, 3 k-points): 47 s on 16 vCPUs (AMD EPYC).", "HSE06 DFPT permittivity and Born charges with their ground state (56 atoms, 3 k-points): 22 min on 32 vCPUs (AMD EPYC).", "r²SCAN DFPT permittivity and Born charges with their ground state (56 atoms, 3 k-points): 5.2 min on 16 vCPUs (AMD EPYC).", "r²SCAN DFPT permittivity and Born charges with their ground state (56 atoms, 2×2×2 k-mesh, further k-points of its own for the field's response): 3.0 min on 16 vCPUs (Intel Xeon).", "Together these used 14 vCPU-hours."]}}